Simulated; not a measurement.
{"formula": "ScPd6Sn", "space_group": "P4/mmm", "property": "electric field gradients and quadrupole couplings", "method": {"name": "r²SCAN", "program": "our DFT code", "known_error": "In our tests on 74 crystals, 83 quadrupole couplings of various elements lay typically 10% from the measured ones, and within 25% four times in five, though small ones can be far off."}, "notes": ["The gradients are for atoms at rest. Vzz is the tensor's principal value of largest size. A coupling is the size of eQVzz/h, for the isotope's tabulated quadrupole moment Q (Stone, IAEA, INDC(NDS)-0833, 2021). A site's number counts its element's sites in the structure's order.", "Spin–orbit coupling is left out, which can move the gradients at and beside Sn. In our tests it moved some heavy elements' by next to nothing, and Bi's in Bi₂Se₃ by over half."], "caution": "Some of these results are doubtful; see the notes after them.", "structure": {"cell": {"a": 5.628, "c": 4.003}, "sites": [["Sc", "1a", 0, 0, 0], ["Pd", "2f", 0, 0.5, 0], ["Pd", "4k", 0.2487, 0.2487, 0.5], ["Sn", "1c", 0.5, 0.5, 0]], "relaxed_in": "r²SCAN", "starting_structure": "a calculated one from the Alexandria database"}, "values": {"sites": {"Sc": {"Vzz_1e21_V_per_m2": -1.16, "asymmetry": 0.0, "Vzz_axis": "along c", "isotope": "45Sc", "quadrupole_coupling_size_MHz": 6.15, "highest_NQR_line_MHz": 1.32}, "Pd1": {"Vzz_1e21_V_per_m2": -9.07, "asymmetry": 0.45, "isotope": "105Pd", "quadrupole_coupling_size_MHz": 145, "highest_NQR_line_MHz": 41.8}, "Pd2": {"Vzz_1e21_V_per_m2": -8.7, "asymmetry": 0.01, "isotope": "105Pd", "quadrupole_coupling_size_MHz": 139, "highest_NQR_line_MHz": 41.7}, "Sn": {"Vzz_1e21_V_per_m2": 2.55, "asymmetry": 0.0}}}, "ground_state": {"method": "r²SCAN", "program": "our DFT code", "energy_above_hull_meV_per_atom": 1, "magnetic_order": "none"}, "notes_on_the_results": {"notes": ["The gradient at Pd1 and Pd2 is what is left of large parts that cancel. In our repeats of gradients over 0.3 × 10²¹ V/m² that passed our other checks, our DFT code's and VASP's sizes differed by over a quarter at 3 of 36 sites of Pd and 12 of 55 of Pt.", "At Pd1, Pd2 and Sn, a coarser mesh of k-points may change the gradient by up to a quarter, or by 0.04 × 10²¹ V/m² where it is small."]}, "run_times": {"this_property": ["Our DFT code, r²SCAN single point with electric field gradients (8 atoms, 3,146 k-points): 17 s on 16 vCPUs (AMD EPYC).", "Our DFT code, r²SCAN single point with electric field gradients (8 atoms, 1,408 k-points): 29 s on 4 vCPUs (AMD EPYC).", "Together these used 6.5 vCPU-minutes."]}}